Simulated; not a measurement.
{"formula": "NiCo2Se4", "space_group": "C2/m", "property": "magnetocrystalline anisotropy and orbital moments", "method": {"name": "r²SCAN with spin–orbit coupling, in the projected form, by second variation, summed by tetrahedra", "program": "dft", "known_error": "On 20 ferromagnetic metals in our tests, given their measured structures and orders, it had the measured easy direction for 16 and the anisotropy constant within a factor of two for 10, but another order can reverse its sign. r²SCAN has no unique form for spins that can tilt. On 60 random magnets with small cells, in the DFT code but with smearing, older PAW data and coarser k-meshes, the spin–orbit part in its multicollinear form, which we trust less, differed from the projected form's by a median of 21%, and had the other sign for 6. In the projected form, second variation came within 10% of self-consistent runs for 56 of the 58 of those that had both."}, "notes": ["The anisotropy is for 0 K, and includes the dipolar energy. We haven't tested the orbital moments against measurements.", "An element's sites are numbered as they come in the structure.", "The remaining notes are on the crystal's structure and ground state.", "A real form can lie above another if it is made at high pressure or temperature. DFT can also misrank two forms, as r²SCAN puts rutile above anatase, and hcp Co above bcc.", "Without a U, r²SCAN can turn an insulating sulfide or selenide with moments into a metal, as r²SCAN did GaV₄S₈ in our tests, though most such metals had no gap in HSE06 either.", "r²SCAN can give a metal moments that are too large, or that the real one lacks, and can choose the wrong order."], "structure": {"cell": {"a": 12.308, "b": 3.555, "c": 6.126, "beta": 119.36}, "sites": [["Ni", "2a", 0, 0, 0], ["Co", "4i", 0.2584, 0, 0.2726], ["Se", "4i", 0.1308, 0, 0.4615], ["Se", "4i", 0.364, 0, 0.0274]], "relaxed_in": "r²SCAN", "starting_structure": "a calculated one from the Materials Project"}, "values": {"anisotropy_constant_MJ_per_m3": 0.009, "anisotropy_energy_meV_per_magnetic_atom": 0.0065, "hard_axis": "[1 0 0.92]", "direction_is_clear_of_the_k_point_error": false, "orbital_moments_μB": {"spins along b": {"Ni": 0.052, "Co": 0.019}, "spins along [0.02 0 1]": {"Ni": 0.055, "Co": 0.012}}}, "ground_state": {"method": "r²SCAN", "program": "dft", "energy_above_hull_meV_per_atom": 53, "magnetic_order": "antiferromagnetic"}, "notes_on_the_results": {"notes": ["In the calculated order, spins are parallel out to 6.13 Å, and opposed in all of the Ni–Ni pairs at 6.41 Å and in all at 6.45 Å. The real crystal's pattern can be another.", "Spin–orbit coupling is added to the collinear state by second variation. In r²SCAN the spin moments within atomic spheres are Ni ±0.97, Co ±0.22, Se2 ±0.04 μB.", "The easiest direction comes out as b. Spins along [0.02 0 1] cost 0.007 meV per magnetic atom more, and along [1 0 0.92], the hardest, 0.777. The barrier between the first two is K = 0.009 MJ/m³, to within about 0.033 from the k-points and how they are summed. K is too near its error, so which direction is easier isn't settled.", "In meV per magnetic atom, the energy along [0.02 0 1] less that along b is made of +0.053 from spin–orbit coupling in second variation with smearing, −0.049 from removing the smearing and +0.002 from the dipolar fields between the atoms (without a sample's shape). Half the change in each element's spin–orbit energy is Ni +0.009, Co +0.008, Se +0.027. That splits what two elements cause together equally between them, and would add up to the first part if second order were exact. The shares leave out what removing the smearing adds, so they are at best a rough guide to which element causes the anisotropy.", "Orbital moments are means over a site's atoms, projected on orthogonalised (Löwdin) atomic orbitals, in second variation, and positive where parallel to the atom's spin.", "The dipolar part is summed over the spin density of the run without spin–orbit coupling. It leaves out each atom's field on itself, taking an atom to be all the points that lie nearest to it. With touching spheres as the atoms, it would be +0.0025 meV per magnetic atom, in place of +0.0024.", "In its projected form, r²SCAN sees the spin density only along the direction that is being tested, so a tilt of the spins away from that direction has no exchange field.", "The finest k-mesh has 4,374 points. The directions' energies are summed on it by tetrahedra, which have no smearing but converge more slowly with the k-mesh. The density, the spin and orbital moments and the elements' shares have a Gaussian smearing of 0.1 eV. The PAW data and the cutoff, of 561 eV, are the defaults of the DFT code.", "The remaining notes are on the crystal's structure and ground state.", "The crystal lies 53 meV per atom above another structure of this formula, one built by analogy with a form of NiCo₂S₄, in space group Fd-3m."]}, "run_times": {"this_property": ["r²SCAN single point (14 atoms, 162 k-points, spin-polarised): 28 s on 8 vCPUs (Intel Xeon).", "NumPy and SciPy, dipolar sum over the spin density: 4 s on 8 vCPUs (Intel Xeon).", "r²SCAN single point with force-theorem magnetic anisotropy, continued from the converged state, 2 runs (14 atoms, 162 k-points, spin-polarised): 5.8 min (1,296-point k-mesh for the non-self-consistent bands) and 20 min (4,374-point k-mesh for the non-self-consistent bands) on 8 vCPUs (Intel Xeon).", "Together these used 3.6 vCPU-hours."]}}